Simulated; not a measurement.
{"formula": "RuTe2", "space_group": "Pa-3", "property": "point defect", "of": {"defect": "interstitial H"}, "method": {"name": "r²SCAN supercell at one k-point, searched from several starting structures in PBEsol, corrected for its size, and set against HSE06's band edges", "program": "VASP 6.6.1, with our DFT code for the band edges and the permittivity, and pydefect 0.10.1 for the correction", "known_error": "Hydrogen's levels were 0.07 eV from measured ones on average in eight semiconductors; formation energies were 0.5 eV off for Schottky and Frenkel pairs, nearly all in halides, and a like calculation of neutral oxygen vacancies was 0.8 eV off."}, "notes": ["This method can miss carriers that trap themselves on low-spin Co in its oxides, so it may miss one on Ru here, and a shallow level may in truth be deep.", "H₂ is taken as no richer than at 1000 K and 1 bar, and all else is at 0 K.", "Only the nearest neighbours are listed, so longer bonds may be left out.", "The remaining notes are on the crystal's structure and ground state.", "A real form can lie above another if it is made at high pressure or temperature. DFT can also misrank two forms, as r²SCAN puts rutile above anatase, and hcp Co above bcc."], "caution": "Some of these results are doubtful; see the notes after them.", "values": {"host_band_gap_eV": 0.74, "stable_charges": [1, 0], "transition_levels": [{"charges": "+1/0", "above_valence_band_eV": 0.73, "below_conduction_band_eV": 0.01, "kind": "shallow donor"}], "formation_energy_with_fermi_level_at_valence_band_top_eV": {"+1": 0.28, "0": 1.01}, "formation_energy_with_fermi_level_in_mid_gap_eV": 0.65, "growth_for_these_energies": {"favours_the_defect": "most", "chemical_potentials_from_elements_at_0_K_eV": {"H": -0.71}, "in_equilibrium_with": ["H₂ gas at 1000 K and 1 bar"]}}, "structure": {"cell": {"a": 6.442}, "sites": [["Ru", "4a", 0, 0, 0], ["Te", "8c", 0.3734, 0.3734, 0.3734]], "relaxed_in": "r²SCAN", "starting_structure": "a measured one from the Crystallography Open Database"}, "ground_state": {"method": "r²SCAN", "program": "our DFT code", "energy_above_hull_meV_per_atom": 11, "magnetic_order": "none"}, "notes_on_the_results": {"notes": ["Charges from +1 to −1 were calculated, in a supercell of 48 atoms whose images lie 11.2 Å apart. There, at one mean-value k-point, away from Γ, VASP relaxed nine defect structures with PBEsol, and then, with r²SCAN, the best at each charge that the defect held. A relaxation stops, often at its first step in the second functional, once it is predicted to gain under 4 meV more in the first or 8 meV in the second, and that gain is counted. One that runs out of steps may have up to 50 meV left. The size correction (after Kumagai and Oba) uses a static permittivity of 23, from our DFT code's perturbation theory with r²SCAN. That functional gives this crystal a direct gap of only 0.51 eV, so the permittivity is a rough one, from a coarse k-mesh that avoids the points of high symmetry.", "Aligned by the mean electrostatic potential, HSE06's valence-band top lies 0.37 eV below r²SCAN's, and its conduction-band bottom 0.07 eV above r²SCAN's, whose gap is 0.30 eV with the supercell's settings. These values leave out spin–orbit coupling, which narrows the ground state's gap by 0.02 eV. Unless it is said below, a deep level stays put while those edges move, so its depth changes by that edge's shift.", "The level (+1/0) is shallow: no deeper state of its electron was found by a search that began in PBEsol, and a hydrogen-like model with a calculated band mass of 0.28 free-electron masses binds it by under 0.01 eV.", "At a charge of +1, it has 1 Ru at 1.57 Å.", "The remaining notes are on the crystal's structure and ground state.", "The crystal lies 11 meV per atom above another structure of this formula, a measured one (COD 1528256) in space group Pnnm.", "In r²SCAN, a gap as narrow as this crystal's is often half the real one, or less."]}, "run_times": {"this_property": ["Our DFT code, r²SCAN single point (12 atoms, 32 k-points): 6 s on 4 vCPUs (AMD EPYC).", "Our DFT code, HSE06 single point with band energies (12 atoms, 54 k-points, bands at 2 k-points): 60 s on 16 vCPUs (AMD EPYC).", "Our DFT code, HSE06 single point (12 atoms, 54 k-points): 33 s on 16 vCPUs (AMD EPYC).", "Our DFT code, r²SCAN single point with band energies (12 atoms, 5×5×5 k-mesh, bands at 4 k-points): 8 s on 4 vCPUs (AMD EPYC).", "Our DFT code, r²SCAN DFPT permittivity and Born charges with their ground state (12 atoms, 32 k-points): 7.3 min on 4 vCPUs (AMD EPYC).", "Our DFT code, r²SCAN DFPT Γ-point phonons with their ground state (12 atoms, 32 k-points): 5.4 min on 16 vCPUs (AMD EPYC).", "pydefect, finite-size charge corrections, 9 runs: 1 to 3 s each on 4 vCPUs, summing to 22 s.", "Its runs, timed or not, include those on the perfect crystal, and any on an element, but not those behind its hull of competing phases."]}}